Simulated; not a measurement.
{"formula": "Sr2MnZrSe5", "space_group": "Cmc2_1", "property": "magnetic ordering temperature, exchange couplings and magnons", "method": {"name": "r²SCAN linear response, with a classical Monte Carlo", "program": "The DFT code and UppASD 6.0.2"}, "notes": ["The spins are turned slightly, with all the electrons free to relax, and the energy is mapped on E = −Σ J e·e over pairs of unit vectors, so a positive J favours parallel spins.", "The magnons are from linear spin-wave theory without anisotropy.", "The Curie–Weiss temperature is much rougher than an ordering temperature, and can have the wrong sign where couplings compete.", "A coupling's neighbours are the number of such pairs that an atom of its first site has, on average.", "With the same couplings, quantum spins S would have mean-field and Curie–Weiss temperatures (S + 1)/S times as large as these classical ones.", "The remaining notes are on the crystal's structure and ground state.", "Without a U, the gap in r²SCAN+rVV10 of a compound with moments on an open d shell can be several times too narrow.", "r²SCAN+rVV10 can choose the wrong magnetic order, or give one to a crystal that really has none."], "caution": "Some of these results are doubtful; see the notes after them.", "structure": {"cell": {"a": 4.069, "b": 17.805, "c": 12.866}, "sites": [["Sr", "4a", 0, 0.1062, 0], ["Sr", "4a", 0, 0.1257, 0.365], ["Mn", "4a", 0, 0.4404, 0.2364], ["Zr", "4a", 0, 0.2098, 0.6571], ["Se", "4a", 0, 0.0594, 0.6255], ["Se", "4a", 0, 0.2826, 0.0155], ["Se", "4a", 0, 0.3028, 0.3023], ["Se", "4a", 0, 0.3575, 0.6768], ["Se", "4a", 0, 0.5017, 0.4056]], "relaxed_in": "r²SCAN+rVV10", "starting_structure": "a calculated one from the Alexandria database"}, "values": {"neel_temperature_K": 30, "mean_field_temperature_K": 164, "curie_weiss_temperature_K": -166, "model_keeps_the_order": true, "magnon_bandwidth_meV": 18, "fastest_magnon_speed_km_per_s": 11, "slowest_magnon_speed_km_per_s": 0.32, "mean_spins_with_what_they_induce_μB": {"Mn": 4.93}, "chief_couplings": [{"pair": "Mn–Mn", "distance_Å": 4.07, "neighbours": 2, "spins": "opposed", "J_meV": -20.0}, {"pair": "Mn–Mn", "distance_Å": 7.9, "neighbours": 4, "spins": "opposed", "J_meV": -0.48}, {"pair": "Mn–Mn", "distance_Å": 9.13, "neighbours": 4, "spins": "half opposed", "J_meV": -0.35}]}, "ground_state": {"method": "r²SCAN+rVV10", "program": "dft", "energy_above_hull_meV_per_atom": 22, "magnetic_order": "antiferromagnetic"}, "notes_on_the_results": {"notes": ["In this calculation it is an insulator.", "All of one atom's couplings add up to: Mn +42.3 meV. In such a sum each counts as positive where it favours this order. The model fades them out between 7 and 14 Å, and each sum is of the faded ones, though the chief couplings are given whole. In the model, parallel spins lie 43 meV per spin above this order, with the structure held.", "This order isn't quite stable in the model, but cooling it in UppASD finds nothing that is lower by a thousandth of its energy.", "In one direction its order has next to no stiffness, since its layers or chains are hardly coupled or since couplings cancel, and a lone layer or chain of such spins never quite orders. So the Monte Carlo's figure is only an estimate: the temperature at which the order spreads across the finite sample that was simulated, or across one of its layers. Whether and where the real crystal orders would depend on its anisotropy and on quantum fluctuations, which are left out.", "The response is on a k-mesh of 45 points, with a smearing of 0.05 eV.", "For Cr, Mn, Fe and Ni, r²SCAN's couplings are usually too strong (judging by Alaei et al., arXiv:2504.15764). Classical spins order too low, which partly hides that in the temperature."]}, "run_times": {"this_property": ["r²SCAN single point (36 atoms, 20 k-points, spin-polarised, light settings): 31 s on 16 vCPUs (AMD EPYC).", "r²SCAN single point with exchange couplings (36 atoms, 45 k-points, spin-polarised): 3.8 min on 60 vCPUs (Intel Xeon).", "UppASD, classical Heisenberg Monte Carlo temperature scan with the model's ground state and spin waves (4 spins and 108 couplings per cell, supercells of some thousands of spins): 95 s on 2 vCPUs (AMD EPYC).", "UppASD, classical Heisenberg Monte Carlo temperature scan with the model's ground state and spin waves, repeated with runs 16 times as long (4 spins and 108 couplings per cell, supercells of some thousands of spins): 7.7 min on 4 vCPUs (AMD EPYC).", "Together these used 4.5 vCPU-hours."]}}